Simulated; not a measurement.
{"formula": "YSc4S4", "space_group": "C2/m", "property": "Bader charges", "method": {"name": "r²SCAN, with Bader's analysis of the density", "program": "our DFT code", "known_error": "In our tests on over 100 crystals, our DFT code's and VASP's mean charges of an element differed by 0.01 e in the median, and by about 0.3 e at most, in perchlorates, where our DFT code's match a calculation with all the electrons."}, "notes": ["Sites are numbered by element in the order of the structure's list, and are given only where an element's atoms differ by 0.05 e or more.", "A Bader charge is not an oxidation state: in a salt it's usually smaller, and in an alloy it also counts how the atoms share the space.", "Our own script averages the atoms' charges, and gives any maximum of the density on a bond between two like atoms of a non-metal or metalloid to those atoms.", "Electrons between the atoms, as in an electride, count as an atom's unless the density has a maximum there."], "structure": {"cell": {"a": 12.288, "b": 3.695, "c": 9.003, "beta": 119.58}, "sites": [["Y", "2a", 0, 0, 0], ["Sc", "4i", 0.2073, 0, 0.8003], ["Sc", "4i", 0.4008, 0, 0.6024], ["S", "4i", 0.2038, 0, 0.3115], ["S", "4i", 0.3945, 0, 0.1094]], "relaxed_in": "r²SCAN", "starting_structure": "a calculated one from the Alexandria database"}, "values": {"mean_charges_e": {"Y": 1.7, "Sc": 1.33, "S": -1.75}, "charges_of_unlike_sites_e": {"Sc1": 1.44, "Sc2": 1.22}, "mean_basin_volumes_Å3": {"Y": 14.3, "Sc": 15.2, "S": 25.6}}, "ground_state": {"method": "r²SCAN", "program": "our DFT code", "energy_above_hull_meV_per_atom": 39, "magnetic_order": "none"}, "run_times": {"this_property": ["Our DFT code, r²SCAN single point with Bader charges (9 atoms, 525 k-points): 13 s on 16 vCPUs (AMD EPYC)."]}}